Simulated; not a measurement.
{"formula": "Tl2Cu2SnS4", "space_group": "Ibam", "property": "elastic stiffness", "method": {"name": "r²SCAN, from the stresses under strains of about 1% with the atoms relaxed, at 0 K", "program": "dft", "known_error": "In our tests of r²SCAN on semiconductors and insulators without moments, the bulk modulus was typically 6% from the measured one (167 crystals), and the shear modulus 4%, mostly too high (57). The strained cells have tetrahedra with Blöchl's correction."}, "notes": ["The constants are the independent ones, in Voigt's notation, with x along a and y in the plane of a and b.", "The first three moduli are a polycrystal's, as Hill's means of Reuss's and Voigt's bounds, and they give the sound speeds and the Debye temperature. The hydrostatic bulk modulus is a single crystal's, in the limit of zero pressure. The minimum conductivity is Cahill's estimate of what vibrations alone would carry in the same solid fully disordered, at high temperature, and isn't the crystal's.", "An elastically stable crystal can still have unstable vibrations.", "The values leave out spin–orbit coupling.", "The remaining notes are on the crystal's structure and ground state.", "r²SCAN puts Cu's and Ag's filled d levels too high, so such a compound's gap is typically 0.6 to 1.1 eV too narrow, and can close.", "With spin–orbit coupling a gap in r²SCAN is usually too narrow, so it needn't be nearer the real one than the gap without."], "caution": "Some of these results are doubtful; see the notes after them.", "values": {"bulk_modulus_GPa": 38.1, "shear_modulus_GPa": 12.6, "young_modulus_GPa": 34.0, "poisson_ratio": 0.35, "elastically_stable": true, "elastic_constants_GPa": {"C11": 55.0, "C12": 35.0, "C13": 33.8, "C22": 52.9, "C23": 21.3, "C33": 58.5, "C44": 4.9, "C55": 21.1, "C66": 22.3}, "density_g_per_cm3": 6.28, "hydrostatic_bulk_modulus_GPa": 37.7, "bulk_modulus_bounds_GPa": [37.7, 38.5], "shear_modulus_bounds_GPa": [10.4, 14.7], "universal_anisotropy_index": 2.1, "bulk_over_shear_modulus": 3.03, "young_moduli_along_x_y_z_GPa": [24.1, 30.6, 37.7], "linear_compressibilities_along_x_y_z_per_TPa": [4.26, 11.9, 10.3], "longitudinal_sound_speed_km_per_s": 2.96, "transverse_sound_speed_km_per_s": 1.41, "mean_sound_speed_km_per_s": 1.59, "debye_temperature_K": 167, "minimum_lattice_thermal_conductivity_W_per_m_K": 0.4}, "structure": {"cell": {"a": 5.29, "b": 11.503, "c": 13.614}, "sites": [["Tl", "8j", 0.2364, 0.3789, 0], ["Cu", "8g", 0, 0.2748, 0.25], ["Sn", "4a", 0, 0, 0.25], ["S", "16k", 0.2328, 0.1308, 0.1448]], "relaxed_in": "r²SCAN", "starting_structure": "a measured one from the Crystallography Open Database"}, "ground_state": {"method": "r²SCAN", "program": "dft", "energy_above_hull_meV_per_atom": 35, "magnetic_order": "none"}, "notes_on_the_results": {"notes": ["The crystal is so anisotropic that its polycrystal's shear modulus, and what follows from that, is only a rough guide."]}, "run_times": {"this_property": ["r²SCAN relaxation in a fixed cell for the elastic constants, 3 runs (18 atoms, 11×11×11 k-mesh): from 59 s (6 steps) to 98 s (7 steps) on 16 vCPUs, summing to 3.6 min.", "r²SCAN relaxation in a fixed cell for the elastic constants, 3 runs (18 atoms, 11×11×11 k-mesh, 6 steps): 8 s each on one H100 GPU, summing to 24 s.", "Together these used 58 vCPU-minutes and 24 s of an H100."]}}